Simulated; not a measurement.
{"formula": "SmCrS3", "space_group": "Pnma", "property": "Bader charges", "method": {"name": "r²SCAN, with Bader's analysis of the density", "program": "our DFT code", "known_error": "In our tests on ten compounds of lanthanides with 4f in the core, our DFT code's charge on the lanthanide was 0.03 to 0.08 e higher than VASP's, and no other element's differed by more."}, "notes": ["Sites are numbered by element in the order of the structure's list, and are given only where an element's atoms differ by 0.05 e or more.", "A Bader charge is not an oxidation state: in a salt it's usually smaller, and in an alloy it also counts how the atoms share the space.", "Our own script averages the atoms' charges, and gives any maximum of the density on a bond between two like atoms of a non-metal or metalloid to those atoms.", "The remaining notes are on the crystal's structure and ground state.", "The measured crystal that matches it was made under high pressure, and may be only metastable at normal pressure.", "Sm is calculated as trivalent, with its 4f electrons held in the core, so their moment and levels are left out. Its PAW file is pslibrary's, regenerated with an added f projector that was set by agreement with VASP.", "Sm's empty 4f level may really lie below the conduction band, and narrow the gap.", "r²SCAN can choose the wrong magnetic order, or give one to a crystal that really has none."], "caution": "The crystal's structure or ground state is in some doubt; see the notes after the results.", "values": {"mean_charges_e": {"Sm": 1.95, "Cr": 1.39, "S": -1.12}, "charges_of_unlike_sites_e": {"S1": -1.19, "S2": -1.11, "S3": -1.05}, "mean_basin_volumes_Å3": {"Sm": 16.9, "Cr": 9.6, "S": 22.4}}, "structure": {"cell": {"a": 7.668, "b": 3.749, "c": 13.037}, "sites": [["Sm", "4c", 0.0908, 0.25, 0.1712], ["Cr", "4c", 0.345, 0.25, 0.949], ["S", "4c", 0.1943, 0.25, 0.7894], ["S", "4c", 0.3394, 0.25, 0.5058], ["S", "4c", 0.4833, 0.25, 0.1113]], "relaxed_in": "r²SCAN", "starting_structure": "a measured one from the Crystallography Open Database"}, "ground_state": {"method": "r²SCAN", "program": "our DFT code", "energy_above_hull_meV_per_atom": 0, "magnetic_order_without_4f_moments": "antiferromagnetic"}, "notes_on_the_results": {"notes": ["The remaining notes are on the crystal's structure and ground state.", "Against the structure on which the magnetic orders were first compared, the lowest one's relaxation strains the crystal by up to 1.6% and shifts atoms by up to 0.07 Å.", "Without a U, the gap in r²SCAN of a compound with moments on an open d shell can be several times too narrow."]}, "run_times": {"this_property": ["Our DFT code, r²SCAN single point with Bader charges (20 atoms, 112 k-points, spin-polarised): 46 s on 16 vCPUs (AMD EPYC)."]}}